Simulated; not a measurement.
{"formula": "Sr4Bi2O9", "space_group": "P2_1/c", "property": "band gap under pressure", "method": {"name": "r²SCAN, from cells of slightly less and more volume with the shape and atoms relaxed, at 0 K", "program": "dft", "known_error": "In our tests of r²SCAN on nine mostly stiff crystals without moments, the gap's dE/d ln V was on average 1.0 eV from the measured one and its dE/dP 7 meV per GPa, though a soft crystal's error per GPa can be many times that."}, "notes": ["The slopes leave out spin–orbit coupling, which can change them.", "The remaining notes are on the crystal's structure and ground state.", "The gap in r²SCAN is typically 20 to 30% too narrow, by our tests."], "values": {"gap_slope_with_pressure_meV_per_GPa": 43.7, "gap_slope_with_log_volume_eV": -4.6, "least_direct_gap_slope_with_log_volume_eV": -4.34, "hydrostatic_bulk_modulus_GPa": 105}, "structure": {"cell": {"a": 8.45, "b": 6.124, "c": 19.716, "beta": 114.96}, "sites": [["Sr", "4e", 0.0718, 0.0525, 0.8293], ["Sr", "4e", 0.1592, 0.001, 0.6673], ["Sr", "4e", 0.2499, 0.5528, 0.0097], ["Sr", "4e", 0.4177, 0.0477, 0.1667], ["Bi", "2a", 0, 0, 0], ["Bi", "2b", 0.5, 0, 0], ["Bi", "4e", 0.3303, 0.5069, 0.8376], ["O", "4e", 0.0912, 0.2107, 0.5548], ["O", "4e", 0.143, 0.6637, 0.5986], ["O", "4e", 0.1518, 0.0513, 0.3792], ["O", "4e", 0.194, 0.1896, 0.2462], ["O", "4e", 0.2166, 0.7133, 0.2788], ["O", "4e", 0.2256, 0.5388, 0.4666], ["O", "4e", 0.4623, 0.0336, 0.6907], ["O", "4e", 0.4697, 0.2046, 0.9065], ["O", "4e", 0.4967, 0.7176, 0.9353]], "relaxed_in": "r²SCAN", "starting_structure": "a guess, made by putting other elements into another crystal's structure, and relaxing or resizing it with learned potentials"}, "ground_state": {"method": "r²SCAN", "program": "dft", "energy_above_hull_meV_per_atom": 0, "band_gap_eV": 1.49, "band_gap_with_spin_orbit_eV": 1.52, "magnetic_order": "none"}, "notes_on_the_results": {"notes": ["With 2% less and more volume (steps of 0.02 in ln V), and the shape and atoms relaxed, the pressure changes by +2.20 and −2.01 GPa, which is a bulk modulus of 105 GPa. Each 1% of volume changes a by 0.36%, b by 0.28% and c by 0.38%, and the angles too.", "The r²SCAN gap changes by +95 meV when squeezed and by −89 meV when stretched, so dE/d ln V is −4.60 eV and dE/dP is 43.7 meV per GPa.", "The least direct gap changes by +90 meV when squeezed and by −83 meV when stretched, so its dE/d ln V is −4.34 eV and its dE/dP is 41.2 meV per GPa."]}, "run_times": {"this_property": ["r²SCAN relaxation in a fixed cell, 7 runs (60 atoms, 50 k-points): from 40 s (1 step) to 85 s (5 steps) on 16 vCPUs (AMD EPYC), summing to 7.8 min.", "r²SCAN single point with band energies, 3 runs (60 atoms, 12 k-points, bands at 33 k-points): 28 to 35 s each on 16 vCPUs (AMD EPYC), summing to 98 s.", "Together these used 2.5 vCPU-hours."]}}